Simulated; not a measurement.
{"formula": "C11H22INO2", "space_group": "P2_1", "property": "orbital make-up of the electronic states", "method": {"name": "r²SCAN+rVV10, with Löwdin's projections of the states", "program": "our DFT code", "known_error": "In our tests on 61 crystals, our DFT code and VASP agreed within 0.05 eV on a centre and 1 point on a share nine times in ten, but another choice of orbitals often changes a share by 10 to 60% of itself, and typically moves a centre by 0.1 eV, or by 0.3 for an early metal's d and 0.7 for a metal's p."}, "notes": ["Our DFT code projects the states on free atoms' orbitals, made orthogonal by Löwdin's method, and our own script averages over energy, so counts and shares are approximate.", "A shell's centre is the mean energy of the middle 80% of its filled states, over all its element's atoms, and its marks are the means around their 10% and 90% points. Its count includes its share of the bonds, so a formally empty shell has one too.", "Energies are from the valence-band top, and states are counted down to −12 eV. A shell may have gaps between its marks, so its centre is a mean and needn't be a level. Weight in a distant band can pull a mark far out, and the centre too.", "The shares of the highest filled and the lowest empty state are means over any states that are degenerate with them. Those within 0.3 eV can differ, since a flatter band nearby can outweigh that state.", "These states are calculated without spin–orbit coupling, which would split I 5p.", "The remaining notes are on the crystal's structure and ground state.", "In a crystal of molecules, the gap in r²SCAN+rVV10 was typically 35 to 45% narrower than by G₀W₀ in our tests.", "With spin–orbit coupling a gap in r²SCAN+rVV10 is usually too narrow, so it needn't be nearer the real one than the gap without."], "caution": "Some of these results are doubtful; see the notes after them.", "structure": {"cell": {"a": 8.092, "b": 10.51, "c": 7.991, "beta": 109.38}, "sites": [["C", "2a", 0.0104, -0.0014, 0.3383], ["C", "2a", 0.0497, 0.6247, 0.6055], ["C", "2a", 0.0539, 0.5, 0.8659], ["C", "2a", 0.1146, 0.6357, 0.9195], ["C", "2a", 0.1767, 0.8233, 0.7548], ["C", "2a", 0.1899, 0.1406, 0.8363], ["C", "2a", 0.2487, 0.6503, 0.104], ["C", "2a", 0.3258, 0.1218, 0.0191], ["C", "2a", 0.3607, 0.632, 0.7947], ["C", "2a", 0.4342, 0.6061, 0.1193], ["C", "2a", 0.4918, 0.6656, 0.9743], ["H", "2a", 0.0026, 0.6974, 0.9093], ["H", "2a", 0.0491, 0.9731, 0.0814], ["H", "2a", 0.0585, 0.1921, 0.4404], ["H", "2a", 0.0446, 0.418, 0.6122], ["H", "2a", 0.0429, 0.8558, 0.7315], ["H", "2a", 0.0587, 0.1159, 0.8354], ["H", "2a", 0.115, 0.6158, 0.5067], ["H", "2a", 0.1531, 0.9924, 0.3922], ["H", "2a", 0.1627, 0.4344, 0.9205], ["H", "2a", 0.1873, 0.2393, 0.7925], ["H", "2a", 0.2188, 0.8475, 0.6426], ["H", "2a", 0.2044, 0.589, 0.1926], ["H", "2a", 0.2186, 0.0814, 0.7371], ["H", "2a", 0.2656, 0.8645, 0.8752], ["H", "2a", 0.2898, 0.1759, 0.1191], ["H", "2a", 0.3481, 0.7946, 0.2621], ["H", "2a", 0.3317, 0.0217, 0.0588], ["H", "2a", 0.3495, 0.529, 0.7773], ["H", "2a", 0.3986, 0.6716, 0.6863], ["H", "2a", 0.4256, 0.4341, 0.2093], ["H", "2a", 0.4797, 0.1383, 0.7503], ["H", "2a", 0.4967, 0.7688, 0.994], ["O", "2a", 0.2493, 0.7801, 0.1536], ["O", "2a", 0.4443, 0.472, 0.1049], ["N", "2a", 0.1795, 0.6821, 0.7709], ["I", "2a", 0.3746, 0.3514, 0.4739]], "relaxed_in": "r²SCAN+rVV10", "starting_structure": "a measured one from the Crystallography Open Database"}, "values": {"filled_shells": {"C 2p": {"electrons_per_atom": 2.9, "centre_eV": -5.19, "lower_mark_eV": -9.0, "upper_mark_eV": -2.7}, "H 1s": {"electrons_per_atom": 0.7, "centre_eV": -5.41, "lower_mark_eV": -9.9, "upper_mark_eV": -2.6}, "O 2p": {"electrons_per_atom": 4.8, "centre_eV": -3.97, "lower_mark_eV": -8.4, "upper_mark_eV": -1.0}, "N 2p": {"electrons_per_atom": 2.7, "centre_eV": -6.76, "lower_mark_eV": -10.9, "upper_mark_eV": -3.5}, "I 5p": {"electrons_per_atom": 5.7, "centre_eV": -0.24, "lower_mark_eV": -0.7, "upper_mark_eV": -0.1}}, "shares_within_0.3_eV_of_the_valence_band_top_percent": {"I 5p": 85, "O 2p": 7, "C 2p": 5, "H 1s": 2, "the rest": 1}, "shares_within_0.3_eV_of_the_conduction_band_bottom_percent": {"H 1s": 42, "C 2p": 16, "O 2p": 1, "the rest": 40}, "shares_of_the_highest_filled_state_percent": {"I 5p": 93, "C 2p": 3, "O 2p": 2, "H 1s": 1, "the rest": 1}, "shares_of_the_lowest_empty_state_percent": {"H 1s": 43, "C 2p": 16, "O 2p": 1, "the rest": 40}}, "ground_state": {"method": "r²SCAN+rVV10", "program": "our DFT code", "energy_above_hull_meV_per_atom": 117, "magnetic_order": "none"}, "notes_on_the_results": {"notes": ["What a shell has below the lowest energy that is counted, as in the 2s bands of N, O and F, is left out, so its count can be short. That limit may run through a band here, so the marks and centres of N 2p may depend on it.", "The rest of the states lies in shells that aren't named, such as most elements' outer s, or in no orbital, as between the atoms. At the conduction-band bottom it is so large that the named shells are a poor description.", "The remaining notes are on the crystal's structure and ground state.", "Its volume ends 6% smaller than in the measured structure from which it began. The calculation leaves out thermal and zero-point expansion."]}, "run_times": {"this_property": ["Our DFT code, r²SCAN+rVV10 single point with density of states (74 atoms, 48 k-points, 384-point k-mesh for the density of states): 3.8 min on 16 vCPUs (AMD EPYC)."]}}